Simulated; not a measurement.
{"formula": "SrHg3", "space_group": "P6_3/mmc", "property": "phonon-limited electrical resistivity", "method": {"name": "An attempt at harmonic phonons and their coupling to the electrons by linear response in PBEsol, with spin–orbit coupling", "program": "dft", "known_error": "In our tests on 16 heavy metals it gave 0.6 to 1.3 times the measured resistivities, and typically 0.85 times."}, "notes": ["The second relaxation has no spin–orbit coupling.", "It's in PBEsol since we don't run r²SCAN's linear response with spin–orbit coupling."], "values": {"resistivity_300K_microohm_cm": null}, "structure": {"cell": {"a": 7.013, "c": 5.124}, "sites": [["Sr", "2c", "1/3", "2/3", 0.25], ["Hg", "6h", 0.8453, 0.6906, 0.25]], "relaxed_in": "r²SCAN", "starting_structure": "a calculated one from the Materials Project"}, "ground_state": {"method": "r²SCAN", "program": "dft", "energy_above_hull_meV_per_atom": 0, "magnetic_order": "none"}, "notes_on_the_results": {"notes": ["No value is given. In PBEsol it has an imaginary harmonic phonon, of 0.7i meV at q = (0.33, 0.33, 0.33) in the reciprocal axes of the cell that is given, which is small enough to be an error of the meshes or the functional. Over the two modes of that frequency, Hg has 80% of the atoms' mean square displacement and Sr 20%. That displacement is 75% in the plane of a and b and 25% along c. Of the mean square motion between Hg and its nearest neighbours (Hg and Sr), 11% is along the bonds and the rest across them. The interpolated phonons have a larger imaginary one, of 1.5i meV, which may be a real instability or the interpolation's fault. There were 2 runs, in which the phonons' mesh, the k-points and the Fermi surface's mesh stood for supercells of the following widths. At 14, 27 and 82 Å, some phonons came out imaginary between the calculated wavevectors. At 15, 31 and 92 Å, a calculated phonon was imaginary, at 0.7i meV. No larger mesh was tried, by our limits on a calculation's memory and time. For the linear response, the crystal was first relaxed again in PBEsol, where its volume is 5.1% smaller."]}, "run_times": {"this_property": ["PBEsol single point, 2 runs (8 atoms): 3 s (80 k-points) and 12 s (640 k-points) on 4 vCPUs.", "PBEsol relaxation (8 atoms, 216 k-points, 5 steps): 10 s on 4 vCPUs (AMD EPYC).", "PBEsol+SOC DFPT electron–phonon coupling with its ground state, Boltzmann resistivity and Eliashberg equations, completed despite an imaginary phonon, 2 runs (8 atoms): 11 min (96 k-points, 12-point q-mesh, 2,592-point fine k- and q-mesh) and 17 min (6×6×6 k-mesh, 3×3×3 q-mesh, 18×18×18 fine k- and q-mesh) on 60 vCPUs (AMD EPYC).", "Together these used 28 vCPU-hours."]}}